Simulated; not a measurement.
{"formula": "Rb3NaBr4", "space_group": "Cmmm", "property": "effective masses", "method": {"name": "r²SCAN+rVV10 without spin–orbit coupling or phonons, as the bare bands' conductivity masses, averaged over each edge's carriers at 300 K", "program": "The DFT code and BoltzTraP2 26.3.1", "known_error": "We have no test on bands as narrow as its holes', whose masses depend strongly on the functional, and whose real carriers often hop as small polarons, while in our tests the electrons' masses of 12 semiconductors were 8% off HSE06's."}, "notes": ["A carrier's mass is the harmonic mean over directions.", "The distance to the next band is the least at one k-point, among the states within 0.1 eV of the edge.", "The remaining notes are on the crystal's structure and ground state.", "The gap of a halide in r²SCAN+rVV10 is typically 25 to 35% too narrow, by our tests."], "values": {"electron_mass_mₑ": 0.38, "electron_density_of_states_mass_mₑ": 0.38, "effective_density_of_conduction_states_at_300_K_per_cm3": 5.8e+18, "conduction_bottom_at": "Γ", "distance_to_the_next_conduction_band_eV": 1.25, "hole_mass_mₑ": 3.2, "hole_masses_by_direction_mₑ": {"along a": 3.1, "along c": 3.2, "along b": 3.2}, "hole_density_of_states_mass_mₑ": 5.8, "effective_density_of_valence_states_at_300_K_per_cm3": 3.5e+20, "valence_top_at": "Γ", "distance_to_the_next_valence_band_eV": 0.0}, "structure": {"cell": {"a": 9.424, "b": 13.262, "c": 4.681}, "sites": [["Rb", "2a", 0, 0, 0], ["Rb", "4f", 0.25, 0.25, 0.5], ["Na", "2b", 0.5, 0, 0], ["Br", "4h", 0.2739, 0, 0.5], ["Br", "4i", 0, 0.2653, 0]], "relaxed_in": "r²SCAN+rVV10", "starting_structure": "a calculated one from the Alexandria database"}, "ground_state": {"method": "r²SCAN+rVV10", "program": "dft", "energy_above_hull_meV_per_atom": 37, "magnetic_order": "none"}, "notes_on_the_results": {"notes": ["Two bands meet at the valence top, to within 5 meV."]}, "run_times": {"this_property": ["r²SCAN+rVV10 single point with band energies (8 atoms, 32 k-points, bands at 45 k-points): 14 s on 4 vCPUs (Intel Xeon).", "r²SCAN+rVV10 single point with band energies, 4 runs (8 atoms, 32 k-points): from 7 s (bands at 206 k-points) to 10 s (bands at 320 k-points) on 16 vCPUs, summing to 32 s.", "BoltzTraP2, band interpolation and Boltzmann transport (8 atoms, 10 bands, 375 irreducible k-points): 7 s on 4 vCPUs (AMD EPYC).", "Together these used 9.9 vCPU-minutes."]}}